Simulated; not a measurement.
{"formula": "CrTi5N6", "space_group": "C2/m", "property": "altermagnetism and spin splitting", "method": {"name": "r²SCAN", "program": "dft", "known_error": "Its classing of a given order agreed with a second analysis for all 137 antiferromagnets in our tests, so it is as sure as the calculated order and structure."}, "notes": ["The remaining notes are on the crystal's structure and ground state.", "r²SCAN can give a metal moments that are too large, or that the real one lacks, and can choose the wrong order."], "values": {"is_altermagnet": false, "largest_spin_moment_within_a_sphere_μB": 2.17}, "structure": {"cell": {"a": 5.167, "b": 8.958, "c": 5.165, "beta": 109.56}, "sites": [["Cr", "2a", 0, 0, 0], ["Ti", "2d", 0, 0.5, 0.5], ["Ti", "4g", 0, 0.3336, 0], ["Ti", "4h", 0, 0.1625, 0.5], ["N", "4i", 0.2457, 0, 0.7545], ["N", "8j", 0.247, 0.1643, 0.2491]], "relaxed_in": "r²SCAN", "starting_structure": "a calculated one from the Alexandria database"}, "ground_state": {"method": "r²SCAN", "program": "dft", "energy_above_hull_meV_per_atom": 26, "magnetic_order": "antiferromagnetic"}, "notes_on_the_results": {"notes": ["In the calculated order, spins are opposed in 3/4 of the Cr–Cr pairs at 5.17 Å and in all at 5.96 Å. The real crystal's pattern can be another.", "It isn't an altermagnet, since a translation takes one spin's atoms to the other's, which makes the two spins' bands the same at every k-point. None of the orders that were searched is one."]}}